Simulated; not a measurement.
{"formula": "AgCu2NbSe4", "space_group": "P-42m", "property": "point defect", "of": {"defect": "N on Se's site"}, "method": {"name": "r²SCAN+rVV10 supercell at one k-point, searched from several starting structures in PBEsol, corrected for its size, and set against HSE06's band edges", "program": "VASP 6.6.1, with our DFT code for the band edges and the permittivity, and pydefect 0.10.1 for the correction", "known_error": "Twenty-four acceptors' levels were 0.26 eV from measured ones on average, and mostly too deep; formation energies were 0.5 eV off for Schottky and Frenkel pairs, nearly all in halides, and a like calculation of neutral oxygen vacancies was 0.8 eV off."}, "notes": ["Charges from +3 to −1 were calculated, in a supercell of 48 atoms whose images lie 10.0 Å apart. There, at one mean-value k-point, away from Γ, VASP relaxed 14 defect structures with PBEsol, and then, with r²SCAN+rVV10, the best at each charge that the defect held. A relaxation stops, often at its first step in the second functional, once it is predicted to gain under 4 meV more in the first or 8 meV in the second, and that gain is counted. One that runs out of steps may have up to 50 meV left. The size correction (after Kumagai and Oba) uses a static permittivity of 6.4 to 7.2 by axis.", "N₂ is taken as no richer than at 1000 K and 1 bar, and all else is at 0 K.", "Only the nearest neighbours are listed, so longer bonds may be left out.", "The remaining notes are on the crystal's structure and ground state.", "r²SCAN+rVV10 puts Cu's and Ag's filled d levels too high, so such a compound's gap is typically 0.6 to 1.1 eV too narrow, and can close."], "caution": "Some of these results are doubtful; see the notes after them.", "structure": {"cell": {"a": 5.649, "c": 6.034}, "sites": [["Ag", "1a", 0, 0, 0], ["Cu", "2f", 0.5, 0, 0.5], ["Nb", "1c", 0, 0, 0.5], ["Se", "4n", 0.2566, 0.2566, 0.274]], "relaxed_in": "r²SCAN+rVV10", "starting_structure": "a calculated one, made by putting other elements into a structure from the Materials Project or the Crystallography Open Database and relaxing it with the learned potential PET-OMat"}, "values": {"host_band_gap_eV": 2.02, "stable_charges": [0, -1], "further_charges_may_be_stable": true, "transition_levels": [{"charges": "0/-1", "above_valence_band_eV": null, "below_conduction_band_eV": null}], "formation_energy_with_fermi_level_at_valence_band_top_eV": {"0": null, "-1": 3.74}, "formation_energy_with_fermi_level_in_mid_gap_eV": 2.73, "growth_for_these_energies": {"favours_the_defect": "most", "chemical_potentials_from_elements_at_0_K_eV": {"N": -1.03, "Se": -0.25}, "in_equilibrium_with": ["N₂ gas at 1000 K and 1 bar", "solid Ag₂Se from the Materials Project", "solid NbSe₂ from the Materials Project", "solid Cu₃NbSe₄ from the Materials Project"]}, "unpaired_electrons": {"0": 1, "-1": 0}}, "ground_state": {"method": "r²SCAN+rVV10", "program": "our DFT code", "energy_above_hull_meV_per_atom": 0, "magnetic_order": "none"}, "notes_on_the_results": {"notes": ["Aligned by the mean electrostatic potential, HSE06's valence-band top lies 0.42 eV below r²SCAN+rVV10's, and its conduction-band bottom 0.21 eV above r²SCAN+rVV10's, whose gap is 1.40 eV with the supercell's settings. Unless it is said below, a deep level stays put while those edges move, so its depth changes by that edge's shift.", "At a charge of 0 the hole has a wide orbital made of the band's own states, so that hole's energy is counted from the valence-band top, and moves with it from r²SCAN to HSE06. It isn't clear whether one of its orbitals shifts with a band edge from r²SCAN to HSE06, which leaves its acceptor level (between 0.32 and 0.74 eV above the valence-band top) unsettled.", "At a charge of −1, it has 1 Nb at 1.87 Å, 2 Cu at 2.01 Å and 1 Ag at 2.32 Å, where Se had 2 Cu at 2.42 Å, 1 Nb at 2.46 Å and 1 Ag at 2.63 Å, and lies 0.6 Å off the site. At a charge of 0, with one unpaired electron and 43% of the atoms' spin on two Cu, one N and two Se, it has 1 Nb at 1.89 Å, 2 Cu at 1.98 Å and 1 Ag at 2.32 Å, where Se had 2 Cu at 2.42 Å, 1 Nb at 2.46 Å and 1 Ag at 2.63 Å, and lies 0.6 Å off the site.", "At a charge of 0 the defect can capture an electron from the conduction-band bottom, which frees 1.70 eV. Its luminescence isn't settled, since its level (0/−1) turns on whether one of its orbitals moves with a band edge, which is in doubt, so these numbers are only for information. The atoms then move, by 1.5 amu^½ Å in mass-weighted distance, and give 0.05 eV to phonons, so the emission peaks at 1.65 eV. They relax too little within the cell for the phonons' energy to be told from noise, but by a classical estimate the band is 0.12 eV wide at half its height at 300 K. As it came, that energy is 33 meV, for a Huang–Rhys factor of 1.6, which is only for information. The two states' parabolas cross 13.1 eV up, which is the classical barrier to capture without light. Any error in HSE06's gap passes into these energies.", "These numbers aren't settled, and are only for information. With the Fermi level at the valence-band top, the formation energy came out at 3.42 eV at a charge of 0. Counted from the valence-band top, the runs put the level (0/−1) at 0.32 eV.", "With the Fermi level at the valence-band top, the formation energy is 3.58 eV at a charge of +1. By these runs that charge is never stable, and in a larger cell the defect may not keep it."]}, "run_times": {"this_property": ["Our DFT code, r²SCAN single point, 2 runs (8 atoms): 7 s (48 k-points) and 19 s (192 k-points) on 4 vCPUs (AMD EPYC).", "Our DFT code, r²SCAN single point with band energies, 2 runs (8 atoms, 48 k-points): 14 s (bands at 20 k-points) and 38 s (bands at 41 k-points) on 4 vCPUs.", "Our DFT code, HSE06 single point with band energies (8 atoms, 5×5×5 k-mesh, bands at 7 k-points): 2.3 min on 16 vCPUs (Intel Xeon).", "Our DFT code, r²SCAN single point with band energies (8 atoms, 5×5×5 k-mesh, bands at 4 k-points): 8 s on 4 vCPUs (AMD EPYC).", "Our DFT code, r²SCAN DFPT Γ-point phonons, permittivity and Born charges with their ground state (8 atoms, 5×5×5 k-mesh, further k-points of its own for the field's response): 36 s on 16 vCPUs (Intel Xeon).", "pydefect, finite-size charge corrections, 18 runs: 2 to 4 s each on 4 vCPUs (AMD EPYC), summing to 47 s.", "Its runs, timed or not, include those on the perfect crystal, and any on an element, but not those behind its hull of competing phases."]}}